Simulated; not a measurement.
{"formula": "CaY2Mg5", "space_group": "I4/mmm", "property": "plasma frequency and Fermi velocity", "method": {"name": "r²SCAN", "program": "The DFT code and BoltzTraP2 26.3.1", "known_error": "In our tests on 28 metals, its plasma frequencies missed the measured ones by 13% in the median and were mostly too high, most of all in the magnets Fe and FeSn, at 1.7 and 2.6 times the measured."}, "notes": ["BoltzTraP2 interpolated the bands from 2223 irreducible k-points. The sums over the Fermi surface are at 300 K, without spin–orbit coupling. The plasma frequency is Drude's, unscreened. All electrons are taken to have one mean free path λ, which isn't calculated. Correlations that make electrons heavier are left out.", "These are the figures of the magnetic order that is given, and can change much with that order."], "caution": "The crystal's structure or ground state is in some doubt; see the notes after the results.", "structure": {"cell": {"a": 5.303, "c": 15.384}, "sites": [["Ca", "2a", 0, 0, 0], ["Y", "4e", 0, 0, 0.2578], ["Mg", "2b", 0, 0, 0.5], ["Mg", "8g", 0, 0.5, 0.1214]], "relaxed_in": "r²SCAN", "starting_structure": "a calculated one from the Alexandria database"}, "values": {"plasma_frequency_eV": 3.42, "rms_fermi_velocity_1e5_m_per_s": 4.19, "resistivity_times_mean_free_path_1e-16_ohm_m2": 19.3, "lowest_plasma_frequency_eV": 3.1, "highest_plasma_frequency_eV": 3.97, "resistivity_times_mean_free_path_along_best_axis_1e-16_ohm_m2": 15.0, "resistivity_times_mean_free_path_along_worst_axis_1e-16_ohm_m2": 22.6}, "ground_state": {"method": "r²SCAN", "program": "dft", "energy_above_hull_meV_per_atom": 51, "magnetic_order": "antiferromagnetic", "kind_of_order_is_decided_in_this_method": false}, "notes_on_the_results": {"notes": ["The plasma frequency is 3.10 eV in the ab plane and 3.97 along c, with a root mean square of 3.42. On their own k-mesh, these sums have 0.69 states per eV and atom at the Fermi level.", "The resistivity times λ is 22.6 × 10⁻¹⁶ Ω m² in the ab plane and 15.0 along c, with a harmonic mean of 19.3.", "The remaining notes are on the crystal's structure and ground state.", "The magnetic order is undecided, since the lowest states are too close to rank with confidence. DFT often gives a metal weak moments that the real one lacks, so this one's may not be real."]}, "run_times": {"this_property": ["r²SCAN single point with band energies, 13 runs (16 atoms, 196 k-points, spin-polarised): from 22 s (bands at 30 k-points) to 1.9 min (bands at 741 k-points) on 16 vCPUs, summing to 13 min.", "BoltzTraP2, band interpolation and Boltzmann transport, 6 runs (16 atoms, 24 bands): from 3 s (30 irreducible k-points) to 40 s (2,223 irreducible k-points) on 4 vCPUs (Intel Xeon), summing to 67 s.", "Together these used 3.5 vCPU-hours."]}}